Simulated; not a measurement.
{"step": "CH3C(O)NCH2* + O* → CH3C(O)NCH* + OH*", "face": "Ru(10-15)", "about": "Part of a network of reactions for the thermal atomic layer deposition of Ru on itself. The slab was cut from the crystal at rev-vdW-DF2's lattice (a = 2.711, c = 4.276 Å), and is 7.2 Å thick, with its lowest 50% of atoms held. It has narrow (0001) terraces, between steps of both close-packed sorts. In rev-vdW-DF2's tests of this slab with Cl, CO and an adatom, a finer k-mesh than the energies' moved an energy of adsorption by up to 0.01 eV (0.6%), a wider cell (where the site was the same) by 0.01 eV (0.6%), and more held layers by 0.13 eV (7.0%), where the percentages are of those energies' mean size.", "method": "Plane-wave PAW DFT in our DFT code. rev-vdW-DF2 made the structures and vibrations, from starts that learned potentials proposed, and r²SCAN+rVV10, optB88-vdW and RPBE are single points on those structures. optB88-vdW is close kin to rev-vdW-DF2, so their agreement shows little, and RPBE has no dispersion, so it binds large fragments too weakly. A star marks what is adsorbed. Each fragment is alone in its cell on a clean face, where a film that grows is crowded and rough. Energies are electronic, with no zero-point energy unless they say so. The slab is Ru80, with its lowest 40 atoms held, in a cell of 1.35 nm² by 25 Å, with a dipole correction. Its k-mesh is 2×2 shifted for structures and 3×3 for energies, which are extrapolated from a Gaussian smearing of 0.2 eV. Each energy had a search for lower electronic states. rev-vdW-DF2's also tested for a magnet, and the other methods have spin only where it found one. Wavenumbers are with the slab held still, so by the reduced mass the stretch of a bond to one of its atoms is too low, by up to about half where that atom is much the lighter. Reactants and products are each at their lowest found, and apart, from runs that aren't among those timed here. Atoms count as bonded within 1.22 times the sum of their covalent radii plus 0.1 Å, and hollows of different stacking aren't told apart.", "search": "The learned potential PET-MAD began 18 scans and 40 guesses with the bonds half made, and refined the lowest, which it also tried at 24 other places. Another learned potential climbed from 32 copies of the lowest tops. DFT tried 4 of the lowest paths, and a lower one may exist. Moves between sites and conformers are taken to be faster than the step. One calculator jumped between all these structures, which is the likely cause of any warning on its trajectory's energy.", "known_errors": ["Against 15 barriers of small molecules on Ru, Rh, Ir and NiAl, derived from measurements (three are those of functionals that match molecular beams, one of them RPBE), the mean absolute error was 0.41 eV (46% of the mean size) in rev-vdW-DF2, 0.50 (55%) in r²SCAN+rVV10, 0.35 (39%) in optB88-vdW and 0.16 (18%) in RPBE. On average rev-vdW-DF2 put the 7 from the gas 0.56 eV (77%) too low, the 5 splittings on the surface 0.29 eV (31%) too low and the 3 recombinations 0.28 eV (22%) too high. In rev-vdW-DF2, 29 differences between them of over 0.2 eV (0.87 on average) were 58% off, and 86% had the right sign. So rev-vdW-DF2 missed our pass mark (0.2 eV and 25%, with differences under 50% off and 85% right in sign). RPBE met it. Trends between faces are barely tested. No measured case had a halogen, a precursor or a large ligand, or was on Mo or a silicide.", "A random 162 steps were searched again on PET-MAD alone, about three times as hard and from another seed. In rev-vdW-DF2 its top was over 0.1 eV lower (about 14% of a typical barrier) in 24, and that much higher in 11. Only 10 of the lower ones were converged saddles that lead to the products, and those were at most 0.5 eV lower.", "As a test of the program alone, VASP made r²SCAN+rVV10 single points on the same structures for 1099 steps of smaller fragments without spin. Its barriers differed from our DFT code's by a mean 0.004 eV (0.6% of their mean size), and by at most 0.03."], "outcome": "The top is a saddle that was converged on DFT's forces, with a negative curvature along its mode. DFT relaxations from its two sides gave the structures before and after it. Those could stop at 0.05 eV/Å, so either may be a shelf and no true minimum.", "top_above_the_reactants_eV": {"rev-vdW-DF2": 1.48, "r²SCAN+rVV10": 1.59, "optB88-vdW": 1.53, "RPBE": 1.82, "range": "0.34 eV, 21% of their mean size (0.11 eV without RPBE)"}, "reaction_energy_eV": {"rev-vdW-DF2": 0.38, "r²SCAN+rVV10": 0.4, "optB88-vdW": 0.42, "RPBE": 0.52, "range": "0.14 eV, 33% of their mean size (0.04 eV without RPBE)", "signs": "agree"}, "rates": {"about": "By transition-state theory, at kT/h over the highest in free energy of the top and the two sides, with no tunnelling, diffusion or count of equivalent paths. Where two fragments meet, a constant is per site, and is to be multiplied by both coverages. The adsorbate's atoms vibrate harmonically on a rigid slab, with imaginary modes and those under 50 cm⁻¹ raised to that, which understates the entropy of what is loosely bound.", "°C": [200, 300, 400], "forward": {"rev-vdW-DF2_zero_point_change_to_the_top_eV": -0.15, "rev-vdW-DF2_prefactor_over_the_top_at_300_°C_per_s": "1.6e+12", "log10_rate_constant_per_s": {"rev-vdW-DF2": [-1.9, 0.6, 2.3], "r²SCAN+rVV10": [-3.2, -0.5, 1.5], "optB88-vdW": [-2.5, 0.1, 1.9], "RPBE": [-5.6, -2.4, -0.2], "range": [3.7, 3.0, 2.5], "range_without_RPBE": [1.3, 1.1, 0.8]}}, "backward": {"rev-vdW-DF2_zero_point_change_to_the_top_eV": -0.12, "rev-vdW-DF2_prefactor_over_the_top_at_300_°C_per_s": "2.1e+12", "log10_rate_constant_per_s": {"rev-vdW-DF2": [2.0, 3.8, 5.1], "r²SCAN+rVV10": [1.0, 3.0, 4.4], "optB88-vdW": [1.8, 3.6, 4.9], "RPBE": [-0.2, 2.0, 3.6], "range": [2.2, 1.8, 1.5], "range_without_RPBE": [1.0, 0.8, 0.7]}}}, "in_rev-vdW-DF2": {"apart": {"CH3C(O)NCH2*": "C to 1 Ru; N to 1 Ru; O to 1 Ru", "O*": "O to 2 Ru", "CH3C(O)NCH*": "C to 2 Ru; N to 1 Ru; O to 1 Ru", "OH*": "O to 2 Ru"}, "along_the_path": {"before": {"eV_against_the_top_on_the_structures_mesh": -1.27, "parting_C1–H2_Å": 1.1, "forming_H2–O11_Å": 2.36, "bonded": "C to 1 Ru; N to 2 Ru; O to 1 Ru; O to 2 Ru"}, "top": {"eV_against_the_top_on_the_structures_mesh": 0.0, "parting_C1–H2_Å": 1.49, "forming_H2–O11_Å": 1.18, "bonded": "C to 1 Ru; N to 2 Ru; O to 1 Ru; O to 2 Ru"}, "after": {"eV_against_the_top_on_the_structures_mesh": -0.61, "parting_C1–H2_Å": 3.04, "forming_H2–O11_Å": 0.98, "bonded": "C to 2 Ru; N to 2 Ru; O to 1 Ru; O to 2 Ru"}}, "at_the_top": {"bonds_to_the_slab_Å": {"C1–Ru(s)": [2.08], "N4–Ru(s)": [2.17, 2.19], "O10–Ru(s)": [2.1], "O11–Ru(s)": [2.0, 2.05]}, "own_bonds_Å": {"C1–N4": 1.41, "N4–C5": 1.36, "C5–C6": 1.49, "C5–O10": 1.27, "H2–O11": 1.18}, "bader_charge_e": -1.33, "bader_charges_e": {"C1": 0.03, "N4": -1.16, "C5": 1.23, "C6": 0.02, "O10": -1.09, "O11": -0.95}, "work_function_eV": {"clean": 4.87, "with_it": 4.41}, "d_band_centre_of_the_bonded_atoms_when_clean_eV": -1.41, "largest_move_of_a_slab_atom_Å": 0.12, "wavenumbers_cm-1": "1427i 48 134 146 156 192 237 273 278 295 426 501 511 532 580 611 778 836 972 1002 1079 1129 1147 1225 1301 1350 1388 1418 1457 2901 2945 2993 3070", "structure_Å": "C1 0.00 0.00 1.13; H2 1.42 0.45 1.16; H3 -0.12 -0.61 2.05; N4 -0.80 1.17 1.09; C5 -1.20 1.98 2.10; C6 -0.62 1.82 3.47; H7 -0.98 2.61 4.13; H8 -0.90 0.84 3.88; H9 0.48 1.84 3.41; O10 -2.04 2.91 1.86; O11 2.54 0.81 1.22; Ru(s) -0.06 -0.71 -0.83; Ru(s) -0.46 1.96 -0.91; Ru(s) -2.42 0.37 -0.15; Ru(s) -2.72 3.09 -0.12; Ru(s) 3.23 2.37 0.07; Ru(s) 3.60 -0.41 0.04"}}, "run_times": ["a search for a fragment's poses with the learned potential PET-MAD (90 atoms): 1,081 s on 16 vCPUs (Intel Xeon).", "a search for a step's saddles with the learned potential PET-MAD (91 atoms): 704 s on 16 vCPUs (AMD EPYC).", "rev-vdW-DF2 search for a saddle and its ends in our DFT code, with the learned potential PET-MAD choosing the steps, 2 runs (91 atoms): 630 to 3,030 s each on 16 vCPUs (AMD EPYC, Intel Xeon).", "rev-vdW-DF2 relaxation of a slab in our DFT code (80 atoms): 45 s on 16 vCPUs (AMD EPYC).", "rev-vdW-DF2 single point on a slab in our DFT code, with a search for lower electronic states, 3 runs (80 to 91 atoms): 31 to 894 s each on 16 vCPUs (AMD EPYC, Intel Xeon).", "r²SCAN+rVV10 single point on a slab in our DFT code, with a search for lower electronic states, 2 runs (80 to 91 atoms): 170 to 485 s each on 16 vCPUs (AMD EPYC, Intel Xeon).", "optB88-vdW single point on a slab in our DFT code, with a search for lower electronic states, 2 runs (80 to 91 atoms): 45 to 189 s each on 16 vCPUs (AMD EPYC, Intel Xeon).", "RPBE single point on a slab in our DFT code, with a search for lower electronic states, 2 runs (80 to 91 atoms): 39 to 78 s each on 16 vCPUs (AMD EPYC, Intel Xeon).", "searches for saddles and their ends with a learned potential, and not DFT (91 atoms): 21 s on one shared H100.", "rev-vdW-DF2 force constants of an adsorbate by finite differences in our DFT code, 2 runs (91 atoms): 793 to 2,407 s each on 16 vCPUs (AMD EPYC, Intel Xeon)."]}